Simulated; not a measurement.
{"step": "CH3CHCH2* → CH3CHCH* + H*", "face": "CsCl-type RuSi(110)", "about": "Part of a network of reactions for the thermal atomic layer deposition of RuSi on itself. The slab was cut from the crystal at rev-vdW-DF2's lattice (a = 2.931 Å), and is 6.3 Å thick, with its lowest 50% of atoms held and Ru and Si outermost. In rev-vdW-DF2 it had the lowest surface energy of 8 endings of 5 low-index faces that aren't polar, each in its smallest cell, at chemical potentials midway between those of the film's equilibria with its two neighbouring solids. In rev-vdW-DF2's tests of this slab with Cl, CO and an adatom, a finer k-mesh than the energies' moved an energy of adsorption by up to 0.03 eV (1.5%), a wider cell (where the site was the same) by 0.02 eV (1.1%), and more held layers by 0.04 eV (2.2%), where the percentages are of those energies' mean size. The film is taken to be this form of the crystal, though it may grow in another, or be amorphous.", "method": "Plane-wave PAW DFT in our DFT code. rev-vdW-DF2 made the structures and vibrations, from starts that learned potentials proposed, and r²SCAN+rVV10, optB88-vdW and RPBE are single points on those structures. optB88-vdW is close kin to rev-vdW-DF2, so their agreement shows little, and RPBE has no dispersion, so it binds large fragments too weakly. A star marks what is adsorbed. Each fragment is alone in its cell on a clean face, where a film that grows is crowded and rough. Energies are electronic, with no zero-point energy unless they say so. The slab is Ru32Si32, with its lowest 32 atoms held, in a cell of 0.97 nm² by 22.5 Å, with a dipole correction. Its k-mesh is 2×2 shifted for structures and 3×3 for energies, which are extrapolated from a Gaussian smearing of 0.2 eV. Each energy had a search for lower electronic states. rev-vdW-DF2's also tested for a magnet, and the other methods have spin only where it found one. Wavenumbers are with the slab held still, so by the reduced mass the stretch of a bond to one of its atoms is too low, by up to about half where that atom is much the lighter. Reactants and products are each at their lowest found, and apart, from runs that aren't among those timed here. Free molecules and solids were relaxed in rev-vdW-DF2 too, in cells and meshes of their own, and each method has one cutoff for them and the slab. Atoms count as bonded within 1.22 times the sum of their covalent radii plus 0.1 Å, and hollows of different stacking aren't told apart.", "search": "The learned potential PET-MAD began 18 scans and 40 guesses with the bonds half made, and refined the lowest, which it also tried at 24 other places. Another learned potential climbed from 32 copies of the lowest tops. DFT tried 3 of the lowest paths, and a lower one may exist. Moves between sites and conformers are taken to be faster than the step. One calculator jumped between all these structures, which is the likely cause of any warning on its trajectory's energy.", "known_errors": ["Against 15 barriers of small molecules on Ru, Rh, Ir and NiAl, derived from measurements (three are those of functionals that match molecular beams, one of them RPBE), the mean absolute error was 0.41 eV (46% of the mean size) in rev-vdW-DF2, 0.50 (55%) in r²SCAN+rVV10, 0.35 (39%) in optB88-vdW and 0.16 (18%) in RPBE. On average rev-vdW-DF2 put the 7 from the gas 0.56 eV (77%) too low, the 5 splittings on the surface 0.29 eV (31%) too low and the 3 recombinations 0.28 eV (22%) too high. In rev-vdW-DF2, 29 differences between them of over 0.2 eV (0.87 on average) were 58% off, and 86% had the right sign. So rev-vdW-DF2 missed our pass mark (0.2 eV and 25%, with differences under 50% off and 85% right in sign). RPBE met it. Trends between faces are barely tested. No measured case had a halogen, a precursor or a large ligand, or was on Mo or a silicide.", "A random 162 steps were searched again on PET-MAD alone, about three times as hard and from another seed. In rev-vdW-DF2 its top was over 0.1 eV lower (about 14% of a typical barrier) in 24, and that much higher in 11. Only 10 of the lower ones were converged saddles that lead to the products, and those were at most 0.5 eV lower.", "As a test of the program alone, VASP made r²SCAN+rVV10 single points on the same structures for 1099 steps of smaller fragments without spin. Its barriers differed from our DFT code's by a mean 0.004 eV (0.6% of their mean size), and by at most 0.03."], "outcome": "The top is a saddle that was converged on DFT's forces, with a negative curvature along its mode. DFT relaxations from its two sides gave the structures before and after it. Those could stop at 0.05 eV/Å, so either may be a shelf and no true minimum.", "top_above_the_reactants_eV": {"rev-vdW-DF2": 0.81, "r²SCAN+rVV10": 0.88, "optB88-vdW": 0.92, "RPBE": 0.92, "range": "0.11 eV, 12% of their mean size (0.11 eV without RPBE)"}, "top_above_the_free_molecule_eV": {"rev-vdW-DF2": -0.12, "r²SCAN+rVV10": -0.15, "optB88-vdW": 0.03, "RPBE": 0.87, "range": "1.02 eV, 349% of their mean size (0.18 eV without RPBE)", "signs": "differ, but only by RPBE's"}, "reaction_energy_eV": {"rev-vdW-DF2": 0.22, "r²SCAN+rVV10": 0.15, "optB88-vdW": 0.32, "RPBE": 0.45, "range": "0.30 eV, 105% of their mean size (0.17 eV without RPBE)", "signs": "agree"}, "rates": {"about": "By transition-state theory, at kT/h over the highest in free energy of the top and the two sides, with no tunnelling, diffusion or count of equivalent paths. Where two fragments meet, a constant is per site, and is to be multiplied by both coverages. The adsorbate's atoms vibrate harmonically on a rigid slab, with imaginary modes and those under 50 cm⁻¹ raised to that, which understates the entropy of what is loosely bound.", "°C": [200, 300, 400], "forward": {"rev-vdW-DF2_zero_point_change_to_the_top_eV": -0.16, "rev-vdW-DF2_prefactor_over_the_top_at_300_°C_per_s": "3.8e+12", "log10_rate_constant_per_s": {"rev-vdW-DF2": [5.6, 6.9, 7.8], "r²SCAN+rVV10": [4.9, 6.3, 7.3], "optB88-vdW": [4.4, 5.9, 7.0], "RPBE": [4.5, 6.0, 7.0], "range": [1.2, 1.0, 0.8], "range_without_RPBE": [1.2, 1.0, 0.8]}}, "backward": {"rev-vdW-DF2_zero_point_change_to_the_top_eV": 0.01, "rev-vdW-DF2_prefactor_over_the_top_at_300_°C_per_s": "1.1e+13", "log10_rate_constant_per_s": {"rev-vdW-DF2": [6.7, 7.8, 8.6], "r²SCAN+rVV10": [5.2, 6.6, 7.6], "optB88-vdW": [6.5, 7.7, 8.5], "RPBE": [8.0, 8.9, 9.6], "range": [2.8, 2.3, 2.0], "range_without_RPBE": [1.5, 1.2, 1.0]}}, "from_the_gas": {"about": "Of an ideal gas that is trapped at every collision, and then either leaves or takes this step, on 15 sites a nm².", "collisions_per_site_and_s_at_10_Pa": [12000.0, 11000.0, 10000.0], "log10_chance_per_collision": {"rev-vdW-DF2": [-2.6, -2.8, -3.0], "r²SCAN+rVV10": [-2.2, -2.5, -2.7], "optB88-vdW": [-4.1, -4.1, -4.1], "RPBE": [-13.1, -11.5, -10.4], "range": [10.9, 9.0, 7.7], "range_without_RPBE": [1.9, 1.6, 1.4]}}}, "in_rev-vdW-DF2": {"apart": {"CH3CHCH2*": "C to 1 Ru (×2)", "CH3CHCH*": "C to 2 Ru and 1 Si; H to 1 Ru; C to 1 Ru", "H*": "H to 1 Ru"}, "along_the_path": {"before": {"eV_against_the_top_on_the_structures_mesh": -0.83, "parting_C1–H2_Å": 1.09, "bonded": "C to 1 Ru (×2)"}, "top": {"eV_against_the_top_on_the_structures_mesh": 0.0, "parting_C1–H2_Å": 1.7, "bonded": "C to 2 Ru; H to 1 Ru; C to 1 Ru"}, "after": {"eV_against_the_top_on_the_structures_mesh": -0.08, "parting_C1–H2_Å": 2.28, "bonded": "C to 2 Ru and 1 Si; H to 1 Ru; C to 1 Ru"}}, "at_the_top": {"bonds_to_the_slab_Å": {"C1–Ru(s)": [2.13, 2.26], "H2–Ru(s)": [1.65], "C4–Ru(s)": [2.27]}, "own_bonds_Å": {"C1–H3": 1.1, "C1–C4": 1.42, "C4–H5": 1.1, "C4–C6": 1.51, "C6–H7": 1.1, "C6–H8": 1.1, "C6–H9": 1.1}, "bader_charge_e": -0.32, "bader_charges_e": {"C1": -0.33, "H2": -0.04, "H3": 0.04, "C4": -0.09, "H5": 0.03, "C6": 0.03, "H7": 0.01, "H8": 0.01, "H9": 0.01}, "work_function_eV": {"clean": 5.14, "with_it": 4.52}, "d_band_centre_of_the_bonded_atoms_when_clean_eV": -1.33, "largest_move_of_a_slab_atom_Å": 0.26, "wavenumbers_cm-1": "629i 72 131 188 232 259 320 394 449 600 815 893 948 1004 1043 1187 1194 1353 1360 1424 1438 1865 2915 2920 2986 3002 3019", "structure_Å": "C1 0.00 0.00 1.62; H2 0.29 1.67 1.71; H3 0.88 -0.46 2.11; C4 -1.25 -0.38 2.18; H5 -2.03 0.38 2.27; C6 -1.33 -1.48 3.22; H7 -1.19 -1.05 4.23; H8 -2.31 -1.97 3.20; H9 -0.56 -2.25 3.06; Ru(s) 0.25 1.44 0.07; Ru(s) -1.21 -0.98 -0.02"}}, "notes": ["No barrier was sought between the gas and its adsorbed state."], "run_times": ["a search for a fragment's poses with the learned potential PET-MAD (73 atoms): 244 s on 16 vCPUs (AMD EPYC).", "a search for a step's saddles with the learned potential PET-MAD (73 atoms): 491 s on 16 vCPUs (AMD EPYC).", "rev-vdW-DF2 search for a saddle and its ends in our DFT code, with the learned potential PET-MAD choosing the steps (73 atoms): 360 s on 16 vCPUs (AMD EPYC).", "rev-vdW-DF2 relaxation of a slab in our DFT code (64 atoms): 22 s on 16 vCPUs (AMD EPYC).", "rev-vdW-DF2 single point on a slab in our DFT code, with a search for lower electronic states, 3 runs (64 to 73 atoms): 13 to 132 s each on 16 vCPUs (AMD EPYC).", "r²SCAN+rVV10 single point on a slab in our DFT code, with a search for lower electronic states, 2 runs (64 to 73 atoms): 57 to 77 s each on 16 vCPUs (AMD EPYC).", "optB88-vdW single point on a slab in our DFT code, with a search for lower electronic states, 2 runs (64 to 73 atoms): 25 to 51 s each on 16 vCPUs (AMD EPYC, Intel Xeon).", "RPBE single point on a slab in our DFT code, with a search for lower electronic states, 2 runs (64 to 73 atoms): 15 to 30 s each on 16 vCPUs (AMD EPYC).", "searches for saddles and their ends with a learned potential, and not DFT (73 atoms): 18 s on one shared H100.", "rev-vdW-DF2 force constants of an adsorbate by finite differences in our DFT code, 2 runs (73 atoms): 208 to 268 s each on 16 vCPUs (AMD EPYC)."]}